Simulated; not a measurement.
{"material": "amorphous Ta₇₆Ti₁₄Ge₁₀ oxide", "family": "optical oxide films and glasses", "design": {"base": "Ta", "second": "Ge", "second_percent": 10, "third": "Ti", "third_percent": 14, "fourth": null, "fourth_percent": 0}, "nominal_atomic_percent": {"Ge": 2.96, "O": 70.41, "Ta": 22.49, "Ti": 4.14}, "method": "One cell of this glass, which learned potentials quenched from the melt and DFT then relaxed. One cell's values scatter about the glass's. Springs kept the hot anions from pairing. So fast a quench leaves more disorder than a real glass has, and the composition may really crystallise or unmix. VASP then calculated the cells in r²SCAN+rVV10 at one k-point, without spin. A cell counts as relaxed if no force is over 0.15 eV/Å. A learned potential proposes how the ions follow a strain or a field, and directions in which it slides are pinned. That can leave one cell's modulus a fifth too high. The moduli are Voigt's averages, an upper bound. Neighbours are counted within 1.32 times the cation's usual distance to its three nearest anions, and their means are over the cations. The mean bond length averages each kind of bond's median. The formation energy is from the elements' crystals and molecules, whose runs had their own cutoff and k-meshes, with no correction. The electrons' responses are plain r²SCAN's. The spectrum is of independent electrons on a finer mesh, with the empty bands raised by HSE06's shift. Tauc's line is fitted where α is 30,000 to 200,000 per cm, and no gap is given where it ends well below the cells' lowest transitions. The index is at 633 nm, from ε∞ in a finite field, with that spectrum's dispersion.", "check_against_measurements": {"summary": "Against measurements on dense films and bulk glasses of oxides and oxynitrides, this method's mean error, and its root-mean-square error in a change, were: density 1% low and 5% (45 cases); Young's modulus 18% low and 21% (29 cases); index 1% high and 3% (34 cases); dielectric constant κ 3% low and 37% (76 cases); Tauc gap 13% low and 23% (31 cases, and 1 with no value). Over amorphous materials of all sorts, they were 1% high and 2% for 50 bond lengths, and 1% high and 13% for 53 coordination numbers. No formation energy or thermal conductivity was compared.", "properties": {"density": {"bar": "met", "least_change_taken_as_resolved": "12%"}, "Young's modulus": {"bar": "missed, with an error in a change of 21% (23% among films), against a bar of 11% and 64% for predicting no change", "least_change_taken_as_resolved": "26%"}, "refractive index": {"bar": "missed, with an error in a change of 4.1% among films, against a bar of 3.5% and 19% for predicting no change", "least_change_taken_as_resolved": "7%"}, "dielectric constant κ": {"bar": "missed, with an error in a change of 37% (45% among films), against a bar of 15% and 90% for predicting no change", "least_change_taken_as_resolved": "57%"}, "Tauc gap": {"bar": "missed, with an error in a change of 23%, against a bar of 9% and 39% for predicting no change", "least_change_taken_as_resolved": "26%"}, "mean bond length": {"bar": "missed, with an error in a change of 2.7% among films, against a bar of 2% and 22% for predicting no change", "least_change_taken_as_resolved": "4%"}, "mean coordination number": {"bar": "missed, with an error in a change of 13% (15% among films), against a bar of 10% and 69% for predicting no change", "least_change_taken_as_resolved": "17%"}}}, "atoms_in_the_cell": {"Ge": 3, "O": 69, "Ta": 22, "Ti": 4}, "density_g_per_cm3": 6.543, "youngs_modulus_gpa": 81.598, "mean_coordination": 5.483, "mean_bond_length_angstrom": 1.938, "formation_energy_ev_per_atom": -2.903, "bulk_modulus_gpa": 54.147, "shear_modulus_gpa": 32.67, "failures": [], "structure_from_the_learned_potential": {"cubic_cell_side_angstrom": 11.307, "positions_angstrom": {"Ge": [[6.427, 2.386, 4.638], [6.535, 9.779, 10.057], [3.301, 5.453, 8.175]], "O": [[10.389, 10.451, 9.563], [8.729, 1.38, 10.007], [3.259, 1.596, 5.028], [3.499, 0.982, 2.074], [8.716, 4.732, 10.144], [9.632, 6.908, 9.646], [7.148, 5.843, 2.576], [7.733, 3.274, 0.858], [1.972, 4.391, 7.769], [9.938, 2.298, 2.704], [4.729, 3.989, 0.892], [2.556, 1.674, 7.693], [11.166, 2.786, 6.803], [2.544, 9.551, 6.731], [8.481, 10.882, 2.402], [6.988, 4.685, 6.428], [5.271, 2.828, 5.917], [1.057, 3.779, 3.041], [1.702, 7.577, 2.559], [4.694, 10.908, 6.389], [5.698, 11.029, 1.703], [9.265, 7.466, 5.61], [6.139, 3.366, 3.26], [6.199, 3.091, 9.976], [3.516, 9.333, 1.447], [0.14, 8.707, 5.029], [3.023, 7.806, 4.99], [10.736, 6.104, 3.575], [10.007, 11.001, 4.502], [6.409, 5.595, 11.288], [7.813, 10.019, 11.236], [5.528, 1.696, 7.971], [0.2, 8.339, 8.02], [9.321, 1.306, 7.357], [6.262, 5.39, 8.889], [5.152, 9.136, 3.998], [0.694, 6.283, 6.021], [4.658, 5.375, 6.989], [10.565, 4.816, 0.998], [9.463, 8.314, 2.897], [1.271, 9.47, 10.34], [4.24, 3.787, 8.782], [9.657, 4.944, 7.097], [6.611, 6.939, 5.015], [0.161, 9.954, 2.544], [2.625, 7.026, 7.764], [9.343, 9.995, 7.133], [0.078, 3.935, 9.552], [3.598, 5.858, 9.93], [6.184, 0.732, 4.164], [7.241, 10.593, 8.678], [0.775, 1.029, 3.444], [5.004, 10.525, 10.428], [5.155, 8.107, 6.915], [6.398, 8.054, 9.92], [10.924, 0.433, 0.821], [0.577, 1.36, 9.393], [8.201, 7.249, 0.344], [2.789, 10.152, 3.918], [7.699, 7.112, 7.911], [7.632, 9.726, 4.818], [4.574, 6.889, 2.71], [8.018, 2.379, 5.3], [10.377, 8.728, 0.28], [9.888, 4.084, 4.784], [2.461, 0.323, 11.144], [0.653, 6.659, 10.433], [6.962, 8.682, 2.28], [7.909, 3.179, 8.157]], "Ta": [[1.465, 7.998, 6.721], [9.359, 9.443, 5.417], [10.363, 0.446, 2.74], [0.651, 11.262, 10.645], [6.743, 10.492, 3.2], [10.609, 5.33, 10.497], [4.148, 1.305, 6.768], [4.953, 4.661, 10.433], [2.557, 0.647, 3.617], [6.016, 3.609, 7.77], [9.191, 3.128, 6.595], [4.033, 10.915, 0.718], [10.282, 5.904, 5.542], [1.042, 2.817, 8.187], [10.696, 4.149, 2.877], [0.034, 8.257, 3.201], [6.476, 4.338, 1.681], [8.716, 8.814, 1.115], [8.995, 0.005, 8.636], [6.307, 6.513, 6.805], [7.67, 6.594, 9.825], [3.362, 8.275, 3.165]], "Ti": [[11.263, 8.294, 9.921], [4.18, 9.185, 5.891], [6.263, 7.304, 3.29], [7.974, 2.983, 10.256]]}}, "structure_relaxed_by_dft": {"cubic_cell_side_angstrom": 11.172, "positions_angstrom": {"Ge": [[6.229, 2.456, 4.609], [6.591, 9.759, 9.912], [3.172, 5.318, 8.016]], "O": [[10.157, 9.9, 9.637], [8.633, 1.332, 9.934], [3.195, 1.573, 5.037], [3.493, 1.099, 1.887], [8.574, 4.683, 10.101], [9.534, 6.869, 9.655], [7.228, 5.787, 2.58], [7.545, 3.207, 0.959], [1.84, 4.218, 7.669], [9.823, 2.351, 2.61], [4.562, 4.015, 0.943], [2.418, 1.473, 7.699], [10.958, 2.734, 6.556], [2.606, 9.468, 6.645], [8.361, 10.848, 2.4], [7.005, 4.508, 6.391], [5.146, 2.744, 5.985], [1.035, 3.851, 3.163], [1.771, 7.445, 2.522], [4.812, 10.753, 6.301], [5.632, 10.845, 1.654], [9.121, 7.445, 5.678], [5.838, 3.565, 3.366], [6.034, 3.071, 9.942], [3.513, 9.223, 1.28], [0.189, 8.558, 4.867], [3.053, 7.774, 4.878], [10.49, 6.149, 3.454], [9.995, 11.016, 4.447], [6.27, 5.595, 0.058], [7.823, 9.936, 11.162], [5.383, 1.6, 8.018], [0.276, 8.2, 7.808], [9.086, 1.391, 7.239], [6.132, 5.35, 8.837], [5.156, 9.074, 3.99], [0.762, 6.139, 5.817], [4.63, 5.201, 6.905], [10.543, 4.783, 0.954], [9.268, 8.512, 3.205], [1.218, 9.154, 10.379], [4.083, 3.712, 8.729], [9.614, 4.934, 7.051], [6.557, 6.809, 5.008], [0.265, 9.945, 2.552], [2.606, 6.877, 7.461], [9.577, 9.997, 6.987], [11.137, 3.599, 9.459], [3.456, 5.836, 9.757], [5.888, 0.852, 4.015], [7.401, 10.445, 8.525], [0.843, 1.167, 3.27], [5.071, 10.577, 10.195], [5.158, 7.955, 6.945], [6.323, 8.043, 9.811], [10.754, 0.343, 0.731], [0.113, 0.925, 8.937], [8.053, 7.258, 0.42], [2.814, 10.113, 3.721], [7.668, 6.973, 7.895], [7.59, 9.822, 4.859], [4.617, 6.831, 2.644], [7.852, 2.319, 5.156], [10.421, 8.127, 0.967], [9.604, 4.154, 4.683], [2.387, 0.309, 10.816], [0.724, 6.4, 10.027], [6.918, 8.628, 2.318], [7.767, 3.147, 8.187]], "Ta": [[1.501, 7.92, 6.376], [9.387, 9.367, 5.258], [10.27, 0.502, 2.685], [0.599, 10.958, 10.446], [6.631, 10.447, 3.267], [10.51, 5.168, 10.311], [4.047, 1.187, 6.765], [4.788, 4.66, 10.352], [2.601, 0.756, 3.485], [5.875, 3.497, 7.789], [8.937, 3.188, 6.486], [4.032, 10.856, 0.607], [10.155, 5.913, 5.461], [0.876, 2.634, 8.0], [10.545, 4.175, 2.843], [11.163, 8.145, 2.794], [6.334, 4.352, 1.715], [8.597, 8.774, 1.275], [9.149, 0.016, 8.497], [6.267, 6.364, 6.805], [7.548, 6.545, 9.814], [3.381, 8.25, 3.022]], "Ti": [[11.145, 8.075, 9.58], [4.244, 9.047, 5.869], [6.285, 7.18, 3.286], [7.843, 2.901, 10.197]]}}, "run_times": ["melt and quench on the learned potential PET-MAD-S 1.6 (with VASP's single points, to correct its pressure), 6 runs (98 atoms): 8,061 to 12,306 s each on 4 vCPUs (AMD EPYC).", "r²SCAN+rVV10 relaxation in VASP, 6 runs (98 atoms): 670 to 5,166 s each on 16 vCPUs (AMD EPYC, Intel Xeon).", "r²SCAN response to a field in VASP, 4 runs (98 atoms): 1,367 to 2,486 s each on 16 vCPUs (AMD EPYC, Intel Xeon).", "r²SCAN+rVV10 force constants in VASP, 4 runs (98 atoms): 969 to 2,030 s each on 16 vCPUs (AMD EPYC, Intel Xeon).", "r²SCAN+rVV10 elastic constants in VASP, 6 runs (98 atoms): 2,000 to 2,940 s each on 16 vCPUs (AMD EPYC, Intel Xeon).", "HSE06 levels in VASP, 4 runs (98 atoms): 221 to 296 s each on 16 vCPUs (AMD EPYC, Intel Xeon).", "r²SCAN optical spectrum in VASP, 4 runs (98 atoms): 527 to 928 s each on 16 vCPUs (AMD EPYC, Intel Xeon)."]}